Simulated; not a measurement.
{"formula": "Zn2TiO4", "space_group": "P4_322", "property": "point defect", "of": {"defect": "Ti on Zn's site", "site": ["Zn", "4a", 0, 0.2432, 0]}, "method": {"name": "HSE06 supercell at one k-point, with the atoms held where r²SCAN left them after a search in PBEsol, and corrected for its size", "program": "VASP 6.6.1, with our DFT code for the band gap and the permittivities, and pydefect 0.10.1 for the correction", "known_error": "This sort of defect wasn't checked systematically, but donors' levels deeper than 0.1 eV were 0.3 eV from measured ones on average, and anion vacancies' 0.5 eV."}, "notes": ["Charges from +2 to 0 were calculated, in a supercell of 112 atoms whose images lie 11.9 Å apart. There, at one mean-value k-point, away from Γ, VASP relaxed twelve defect structures with PBEsol, and then, with r²SCAN, the best at each charge that the defect held. A relaxation stops, often at its first step in the second functional, once it is predicted to gain under 4 meV more in the first or 8 meV in the second, and that gain is counted. One that runs out of steps may have up to 50 meV left. The size correction (after Kumagai and Oba) uses a static permittivity of 20 to 27 by axis. Of two sites it is on the one that is lowest at a charge of +2, by 0.47 eV in PBEsol. Its other charges were started only there, and on another site its levels may differ.", "Where Ti has a partly filled d or f shell, its levels are less sure, since its structures and spins come from semilocal functionals, and a hybrid too can misplace such a shell.", "Each charge's spin was chosen at a k-point that splits degenerate levels, and in PBEsol unless another came close there, so a higher one may be the true one. Only the nearest neighbours are listed, so longer bonds may be left out.", "In such a compound of Ti, HSE06's gap may be too wide as well as too narrow, and the levels' depths err with it.", "The remaining notes are on the crystal's structure and ground state.", "The gap in r²SCAN is typically 20 to 30% too narrow, by our tests."], "caution": "Some of these results are doubtful; see the notes after them.", "structure": {"cell": {"a": 5.999, "c": 8.38}, "sites": [["Zn", "4a", 0, 0.2432, 0], ["Zn", "4c", 0.2534, 0.2534, 0.625], ["Ti", "4b", 0.5, 0.2376, 0], ["O", "8d", 0.0244, 0.2646, 0.2503], ["O", "8d", 0.265, 0.4844, 0.0168]], "relaxed_in": "r²SCAN", "starting_structure": "a measured one from the Crystallography Open Database"}, "values": {"host_band_gap_eV": 4.16, "stable_charges": [2, 1, 0], "further_charges_may_be_stable": true, "transition_levels": [{"charges": "+2/+1", "above_valence_band_eV": 3.24, "below_conduction_band_eV": 0.92}, {"charges": "+1/0", "above_valence_band_eV": null, "below_conduction_band_eV": null}]}, "ground_state": {"method": "r²SCAN", "program": "our DFT code", "energy_above_hull_meV_per_atom": 13, "magnetic_order": "none"}, "notes_on_the_results": {"notes": ["VASP then ran HSE06 on two of the defect's structures and on the perfect cell, with the atoms held. Those are the states that were stable in r²SCAN or might become so, with any other spin that lay lowest in PBEsol but that neither of the two could hold, and the hybrid hasn't tested any other charge. The valence-band top is the perfect cell's highest level, moved by r²SCAN's step from its k-point to the true top, and the gap of 4.2 eV is HSE06's by our DFT code.", "As the Fermi level rises through the gap, the defect's charge goes from +2 to +1, then 0. (+2/+1) lies 3.24 eV above the valence-band top and 0.92 eV below the conduction-band bottom. (+1/0) isn't settled: at a charge of 0, a further electron may well be held like the one before it, but this method can't show by how much. It isn't known whether the defect can turn negative.", "Counting from the valence-band top, the study from r²SCAN's energies, in the same gap, has (+2/+1) at 3.24 eV; (+1/0) not settled. That study's energy at a charge of +1 isn't plain r²SCAN's, whose self-interaction tends to spread a carrier. The trapped electron's energy is taken from its orbital, as calculated in the same structure without that carrier.", "At a charge of +2, it has 6 O at 1.94 to 2.02 Å, where Zn had 6 O at 2.06 to 2.15 Å. At a charge of +1, with one unpaired electron and 75% of the atoms' spin on one Ti, it has 6 O at 1.96 to 2.10 Å, where Zn had 6 O at 2.06 to 2.15 Å.", "With self-interaction taken out, the study in r²SCAN traps an electron 0.92 eV from the conduction-band bottom, at a charge of +1. Methods can differ by half an eV or more on such a carrier, even on one structure."]}, "run_times": {"this_property": ["Our DFT code, r²SCAN single point (28 atoms, 36 k-points): 11 s on 4 vCPUs (AMD EPYC 9R45).", "Our DFT code, HSE06 single point with band energies (28 atoms, 32 k-points, bands at 3 k-points): 2.1 min on 16 vCPUs (AMD EPYC).", "Our DFT code, r²SCAN single point with band energies (28 atoms, 64 k-points, bands at 4 k-points): 30 s on 4 vCPUs (AMD EPYC).", "Our DFT code, r²SCAN DFPT Γ-point phonons, permittivity and Born charges with their ground state (28 atoms, 64 k-points, further k-points of its own for the field's response): 11 min on 4 vCPUs (Intel Xeon Platinum 8259CL).", "pydefect, finite-size charge corrections, 14 runs: 2 to 3 s each on 4 vCPUs, summing to 31 s.", "Its runs, timed or not, include those on the perfect crystal, and the semilocal search for the defect's structures."]}}